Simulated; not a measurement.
{"formula": "Fe6O7F5", "space_group": "Pm", "property": "magnetic ground state among collinear orders", "method": {"name": "r²SCAN+U (U = 2.5 eV on Fe)", "program": "dft", "known_error": "On oxides and halides with a U in our tests, it told rightly whether a magnet has a net moment or is an antiferromagnet in 158 of 184, missed measured ordered moments by 0.3 μB on average, and gave an order to 10 of 11 that really have none. Its competing phases and elements may have used any of our builds. Put on one zero, their energies agreed within 0.13 meV per atom in nine of ten, but about one magnetic run in fifty ended in another state."}, "notes": ["The moments are spins alone, and a site's is that within a sphere whose radius is about 0.4 of its atom's shortest bond.", "A label such as Fe1 counts that element's sites, in the structure's order.", "In our tests on oxides, the gap in r²SCAN with a U missed measured ones by 0.5 eV on average, and was about as often too wide as too narrow."], "caution": "Some of these results are doubtful; see the notes after them.", "structure": {"cell": {"a": 4.672, "b": 8.958, "c": 4.697, "beta": 93.95}, "sites": [["Fe", "1a", 0, 0, 0], ["Fe", "1b", 0.4524, 0.5, 0.4863], ["Fe", "2c", 0.4066, 0.1756, 0.5153], ["Fe", "2c", 0.9506, 0.3274, 0.9815], ["O", "1a", 0.264, 0, 0.3142], ["O", "2c", 0.1433, 0.1693, 0.8032], ["O", "2c", 0.2484, 0.3457, 0.2975], ["O", "2c", 0.6404, 0.344, 0.6819], ["F", "1a", 0.6493, 0, 0.711], ["F", "1b", 0.1421, 0.5, 0.7965], ["F", "1b", 0.7514, 0.5, 0.1777], ["F", "2c", 0.7545, 0.1663, 0.1916]], "relaxed_in": "r²SCAN+U (U = 2.5 eV on Fe)", "starting_structure": "a calculated one from the Materials Project"}, "values": {"magnetic_order": "ferrimagnetic", "kind_of_order_is_decided_in_this_method": false, "net_moment_μB_per_formula_unit": 1.0, "magnetisation_T": 0.059, "site_moments_μB": {"Fe1": 3.84, "Fe2": -3.36, "Fe3": -3.85, "Fe4": 3.92, "O1": -0.04, "O2": 0.14, "O3": -0.05, "F1": -0.03, "F2": 0.07, "F3": 0.03, "F4": 0.09}, "list_of_orders": [{"order": "the ground state's order (spins opposed in none of the Fe2–Fe3 pairs at 2.94 Å, all of the Fe1–Fe3 pairs at 3.39 Å, all of the Fe2–Fe4 pairs at 3.55 Å, all at 3.59 Å, all at 3.77 Å and all of the Fe1–Fe2 pairs at 5.45 Å)", "energy_meV_per_magnetic_atom": -160}, {"order": "spins opposed in half of the Fe2–Fe3 pairs at 2.94 Å, all of the Fe1–Fe3 pairs at 3.39 Å, half of the Fe2–Fe4 pairs at 3.55 Å, half at 3.59 Å, half at 3.77 Å and half of the Fe1–Fe2 pairs at 5.45 Å", "energy_meV_per_magnetic_atom": -160}, {"order": "spins opposed in all of the Fe2–Fe3 pairs at 2.94 Å, all of the Fe1–Fe3 pairs at 3.39 Å, none of the Fe2–Fe4 pairs at 3.55 Å, none at 3.59 Å, none at 3.77 Å and none of the Fe1–Fe2 pairs at 5.45 Å", "energy_meV_per_magnetic_atom": -153}, {"order": "parallel spins", "energy_meV_per_magnetic_atom": 0}]}, "ground_state": {"method": "r²SCAN+U", "program": "dft", "energy_above_hull_meV_per_atom": 47}, "notes_on_the_results": {"notes": ["By their coarse meshes of k-points, the list's energies can be several meV off.", "The magnetic order is undecided, since the lowest states are too close to rank with confidence. One of them has opposed spins and no net moment, and the values are for another. Spins are parallel out to 3.15 Å, and opposed in all of the Fe1–Fe3 pairs at 3.36 Å and in all of the Fe3–Fe4 pairs at 3.44 Å.", "This is the lowest state found from 46 collinear starts. The list's distances and energies, per Fe, are from rougher runs with fewer k-points, on the structure relaxed from parallel spins. With the two compared states relaxed and with the full k-points, this state lies 171 meV per Fe below parallel spins. The gap depends on the order: in r²SCAN+U and on the same k-points, another state, with opposed spins and no net moment, has a gap that is 0.31 eV wider. The list leaves out further states, from −145 up.", "The electrons with a U may settle in several states, and this is the lowest that a search found in this cell."]}}